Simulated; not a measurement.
{"formula": "TiCoGa", "space_group": "P-62m", "property": "orbital make-up of the electronic states", "method": {"name": "r²SCAN, with Löwdin's projections of the states", "program": "our DFT code", "known_error": "In our tests on 61 crystals, our DFT code and VASP agreed within 0.05 eV on a centre and 1 point on a share nine times in ten, but another choice of orbitals often changes a share by 10 to 60% of itself, and typically moves a centre by 0.1 eV, or by 0.3 for an early metal's d and 0.7 for a metal's p."}, "notes": ["Our DFT code projects the states on free atoms' orbitals, made orthogonal by Löwdin's method, and our own script averages over energy, so counts and shares are approximate.", "A shell's centre is the mean energy of the middle 80% of its filled states, over all its element's atoms, and its marks are the means around their 10% and 90% points. Its count includes its share of the bonds, so a formally empty shell has one too.", "Energies are from the Fermi level, and states are counted down to −12 eV, or −17 for Ti 3d, Ga 4s and Ga 4p. A shell may have gaps between its marks, so its centre is a mean and needn't be a level. Weight in a distant band can pull a mark far out, and the centre too.", "Densities of states are of both spins, and are converged to about 5%, except beside narrow peaks and in dips. Those at the Fermi level are averaged over about 0.1 eV, so beside a steep edge they take in its tail.", "The rest of the states lies in shells that aren't named, such as most elements' outer s, or in no orbital, as between the atoms. Most metals' empty p shells aren't projected on, so their neighbours' counts and shares take in part of that weight.", "The remaining notes are on the crystal's structure and ground state.", "r²SCAN puts the magnetic metals Cr, Fe and Co too low in energy beside many of their compounds, so one that has been made can seem unstable, most of all where that element is among its competing phases.", "r²SCAN can give a metal moments that are too large, or that the real one lacks, and can choose the wrong order."], "caution": "The crystal's structure or ground state is in some doubt; see the notes after the results.", "structure": {"cell": {"a": 6.871, "c": 2.958}, "sites": [["Ti", "3f", 0.3864, 0, 0], ["Co", "1a", 0, 0, 0], ["Co", "2d", "1/3", "2/3", 0.5], ["Ga", "3g", 0.7199, 0, 0.5]], "relaxed_in": "r²SCAN", "starting_structure": "a calculated one from the Alexandria database"}, "values": {"filled_shells": {"Ti 3d": {"electrons_per_atom": 2.9, "centre_eV": -1.82, "lower_mark_eV": -4.6, "upper_mark_eV": -0.3}, "Co 3d": {"electrons_per_atom": 7.9, "centre_eV": -1.78, "lower_mark_eV": -3.2, "upper_mark_eV": -0.7}, "Ga 4s": {"electrons_per_atom": 1.2, "centre_eV": -6.96, "lower_mark_eV": -9.1, "upper_mark_eV": -3.1}, "Ga 4p": {"electrons_per_atom": 2.5, "centre_eV": -3.05, "lower_mark_eV": -6.6, "upper_mark_eV": -0.5}}, "states_at_the_fermi_level_per_eV_per_atom": 0.51, "mean_states_per_eV_per_atom_in_ranges_from_the_fermi_level": {"−1.5 to 0 eV": 1.19, "−0.3 to 0 eV": 0.81, "0 to 0.3 eV": 0.28, "0 to 1.5 eV": 0.55}, "shares_at_the_fermi_level_percent": {"Ti 3d": 39, "Co 3d": 33, "Ga 4p": 20, "Ga 4s": 1, "the rest": 7}, "states_at_the_fermi_level_per_eV_per_atom_of_its_element": {"Ti 3d": 0.6, "Co 3d": 0.5, "Ga 4s": 0.012, "Ga 4p": 0.3}}, "ground_state": {"method": "r²SCAN", "program": "our DFT code", "energy_above_hull_meV_per_atom": 47, "magnetic_order": "ferrimagnetic", "kind_of_order_is_decided_in_this_method": false}, "notes_on_the_results": {"notes": ["Within 1.5 eV of the Fermi level the density of states, per eV and atom and averaged over about 0.1 eV, is highest (1.90) at −1.25 eV. It stays above half of that from −2.83 to −0.88 eV, which reaches beyond those 1.5 eV. Within 1.5 eV of the Fermi level it is lowest (0.19) at +0.30 eV.", "The remaining notes are on the crystal's structure and ground state.", "The magnetic order is undecided, since most of the net moment is that of Co spins, alone or in chains or layers, on which the other spins' couplings largely cancel, and no order was obtained that differs only in that these alternate."]}, "run_times": {"this_property": ["Our DFT code, r²SCAN single point with density of states (9 atoms, 432 k-points, 2,662-point k-mesh for the density of states, spin-polarised): 78 s on 16 vCPUs (AMD EPYC)."]}}